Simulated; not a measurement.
{"formula": "K2MgHfS4", "space_group": "P2/m", "property": "Bader charges", "method": {"name": "r²SCAN, with Bader's analysis of the density", "program": "our DFT code", "known_error": "In our tests on over 100 crystals, our DFT code's and VASP's mean charges of an element differed by 0.01 e in the median, and by about 0.3 e at most, in perchlorates, where our DFT code's match a calculation with all the electrons."}, "notes": ["Sites are numbered by element in the order of the structure's list, and are given only where an element's atoms differ by 0.05 e or more.", "A Bader charge is not an oxidation state: in a salt it's usually smaller, and in an alloy it also counts how the atoms share the space.", "Our own script averages the atoms' charges, and gives any maximum of the density on a bond between two like atoms of a non-metal or metalloid to those atoms.", "The values leave out spin–orbit coupling.", "The remaining notes are on the crystal's structure and ground state.", "The gap in r²SCAN is typically 20 to 30% too narrow, by our tests."], "structure": {"cell": {"a": 6.628, "b": 3.811, "c": 7.573, "beta": 107.04}, "sites": [["K", "1a", 0, 0, 0], ["K", "1e", 0.5, 0.5, 0], ["Mg", "1f", 0, 0.5, 0.5], ["Hf", "1g", 0.5, 0, 0.5], ["S", "2m", 0.2396, 0, 0.6891], ["S", "2n", 0.2776, 0.5, 0.3048]], "relaxed_in": "r²SCAN", "starting_structure": "a calculated one from the Alexandria database"}, "values": {"mean_charges_e": {"K": 0.8, "Mg": 1.71, "Hf": 2.3, "S": -1.4}, "charges_of_unlike_sites_e": {"S1": -1.45, "S2": -1.36}, "mean_basin_volumes_Å3": {"K": 20.3, "Mg": 5.9, "Hf": 12.5, "S": 31.0}}, "ground_state": {"method": "r²SCAN", "program": "our DFT code", "energy_above_hull_meV_per_atom": 0, "magnetic_order": "none"}, "run_times": {"this_property": ["Our DFT code, r²SCAN single point with Bader charges (8 atoms, 210 k-points): 21 s on 4 vCPUs (Intel Xeon)."]}}